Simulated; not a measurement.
{"formula": "CaMg2Cu3", "space_group": "P6_3/mmc", "property": "relaxed structure and formation energy", "method": {"name": "r²SCAN", "program": "dft", "known_error": "On alloys and other crystals with few anions or none in our tests, it missed measured formation enthalpies by 0.05 eV per atom and volumes by 1.5% on average. Its competing phases and elements may have used any of our builds. Put on one zero, their energies agreed within 0.13 meV per atom in nine of ten, but about one magnetic run in fifty ended in another state."}, "notes": ["A learned potential took the relaxation's first steps, and DFT finished it. No distortion of lower symmetry was looked for, except any that an order of spins or orbitals brings, so the crystal may be unstable against one.", "The hull is built from a list of measured and predicted phases of these elements, in the same method. Most of those were relaxed by a learned potential and then loosely by DFT, which in a few left the potential's cell as it was.", "In our tests the cohesive energies of 22 transition metals missed by 0.4 eV per atom on average, and a compound carries its elements' errors in proportion.", "The states at the Fermi level are averaged over about 0.1 eV.", "A label such as Cu1 counts that element's sites, in the structure's order.", "The formation energy is relative to fcc Ca, hcp Mg and fcc Cu.", "Our list of phases has no other structure of this formula, so none was compared."], "values": {"formation_energy_eV_per_atom": -0.025, "energy_above_hull_meV_per_atom": 101, "cohesive_energy_eV_per_atom": 2.89, "band_gap_eV": 0.0, "states_at_fermi_level_per_eV_per_atom": 0.38, "unenhanced_sommerfeld_coefficient_mJ_per_K2_per_mol_of_atoms": 0.9, "density_g_per_cm3": 4.3, "volume_Å3_per_atom": 17.96, "magnetic_order": "none", "dimensions_of_bonding": 3, "is_polar": false, "nearest_neighbours_Å": {"Mg–Cu": 2.6, "Ca–Cu": 2.92}, "neighbours": {"Ca": "8 Cu (6 at 2.92 and 2 at 3.04 Å) and 6 Mg at 3.39 Å", "Mg": "7 Cu (1 at 2.60 and 6 at 2.75 Å), 3 Mg at 3.14 Å and 3 Ca at 3.39 Å", "Cu1": "6 Mg at 2.75 Å, 2 Ca at 3.04 Å and 6 Cu at 3.13 Å", "Cu2": "4 Mg (1 at 2.60 and 3 at 2.75 Å), 4 Cu (1 at 2.63 and 3 at 3.13 Å) and 3 Ca at 2.92 Å"}, "lowest_mixture_of_other_formulas": [{"formula": "CaMg2Cu9", "space_group": "P6_3/mmc", "share_of_atoms": 0.667, "formation_energy_eV_per_atom": -0.123, "structure_is_from": "OQMD"}, {"formula": "CaMg2", "space_group": "P6_3/mmc", "share_of_atoms": 0.333, "formation_energy_eV_per_atom": -0.131, "structure_is_from": "the Materials Project"}], "energy_above_that_mixture_meV_per_atom": 101}, "structure": {"cell": {"a": 4.525, "c": 12.158}, "sites": [["Ca", "2b", 0, 0, 0.25], ["Mg", "4f", "1/3", "2/3", 0.0719], ["Cu", "2a", 0, 0, 0], ["Cu", "4f", "1/3", "2/3", 0.642]], "relaxed_in": "r²SCAN", "before_relaxation": {"source": "a calculated one from the Alexandria database", "space_group": "P6_3/mmc", "cell": {"a": 4.551, "c": 12.318}, "sites": [["Ca", "2b", 0, 0, 0.25], ["Mg", "4f", "1/3", "2/3", 0.0732], ["Cu", "2a", 0, 0, 0], ["Cu", "4f", "1/3", "2/3", 0.6416]]}}, "notes_on_the_results": {"notes": ["No lower state came from starting with parallel spins."]}, "run_times": {"relaxation_and_ground_state": ["The learned potential PET-MAD, first guess at the structure, which DFT may not use (12 atoms): 11 s on 4 vCPUs (AMD EPYC).", "r²SCAN single point, 5 runs (12 atoms): from 25 s (192 k-points, light settings) to 55 s (192 k-points, spin-polarised, light settings) on 4 vCPUs (Intel Xeon), summing to 3.1 min.", "r²SCAN relaxation, 2 runs (12 atoms): 11 s (192 k-points, 5 steps) and 15 s (484 k-points, 4 steps) on 16 vCPUs (Intel Xeon).", "r²SCAN single point with band energies (12 atoms, 324 k-points, bands at 120 k-points): 20 s on 16 vCPUs (Intel Xeon).", "Together these used 25 vCPU-minutes."]}}